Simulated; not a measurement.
{"formula": "NiMn2O6", "space_group": "C2/m", "property": "band gap and magnetic moments under pressure", "method": {"name": "r²SCAN+U+rVV10 (U = 2.4 eV on Ni and 1.7 eV on Mn), from cells of slightly less and more volume with the shape and atoms relaxed, at 0 K", "program": "dft", "known_error": "In our tests of r²SCAN on nine mostly stiff crystals without moments, the gap's dE/d ln V was on average 1.0 eV from the measured one and its dE/dP 7 meV per GPa, though a soft crystal's error per GPa can be many times that, and those tests say nothing of a magnet's slopes."}, "notes": ["Its molecules, chains or layers are only weakly bound to one another, so the modulus, and any slope per GPa, is rough.", "The remaining notes are on the crystal's structure and ground state.", "In our tests on oxides, the gap in r²SCAN with a U missed measured ones by 0.5 eV on average, and was about as often too wide as too narrow.", "r²SCAN+U+rVV10 can choose the wrong magnetic order, or give one to a crystal that really has none."], "values": {"gap_slope_with_pressure_meV_per_GPa": -60.6, "gap_slope_with_log_volume_eV": 2.7, "least_direct_gap_slope_with_log_volume_eV": 1.43, "log_moment_slope_with_log_volume": 0.11, "hydrostatic_bulk_modulus_GPa": 44.5}, "structure": {"cell": {"a": 4.906, "b": 8.498, "c": 8.946, "beta": 100.5}, "sites": [["Ni", "2a", 0, 0, 0], ["Ni", "2d", 0, 0.5, 0.5], ["Mn", "4g", 0, 0.3334, 0], ["Mn", "4h", 0, 0.1666, 0.5], ["O", "4i", 0.1355, 0, 0.3925], ["O", "4i", 0.2925, 0, 0.8923], ["O", "8j", 0.1285, 0.3357, 0.3922], ["O", "8j", 0.1999, 0.1644, 0.1077]], "relaxed_in": "r²SCAN+U+rVV10 (U = 2.4 eV on Ni and 1.7 eV on Mn)", "starting_structure": "a calculated one from the Alexandria database"}, "ground_state": {"method": "r²SCAN+U+rVV10", "program": "dft", "energy_above_hull_meV_per_atom": 146, "band_gap_eV": 1.5, "magnetic_order": "ferromagnetic", "kind_of_order_is_decided_in_this_method": false}, "notes_on_the_results": {"notes": ["With 2% less and more volume (steps of 0.02 in ln V), and the shape and atoms relaxed, in the same magnetic order, the pressure changes by +1.01 and −0.77 GPa, which is a bulk modulus of 44.5 GPa. Each 1% of volume changes a by 0.05%, b by 0.05% and c by 0.86%, and the angles too.", "The r²SCAN+U+rVV10 gap changes by −56 meV when squeezed and by +52 meV when stretched, so dE/d ln V is 2.70 eV and dE/dP is −60.6 meV per GPa.", "The least direct gap changes by −30 meV when squeezed and by +28 meV when stretched, so its dE/d ln V is 1.43 eV and its dE/dP is −32.2 meV per GPa.", "The integral of the spin density's size, which is 0.76 μB per atom, changes by −0.22% when squeezed and by +0.22% when stretched, so d ln m/d ln V is 0.11. The net moment doesn't change.", "The remaining notes are on the crystal's structure and ground state.", "The crystal's relaxation began in space group Cmce with 18 atoms in the primitive cell, and didn't keep that symmetry.", "Another structure of this formula, one built by analogy with a form of NiV₂O₆, in space group P-1, lies 25 meV per atom below the crystal."]}, "run_times": {"this_property": ["r²SCAN+U+rVV10 relaxation in a fixed cell, 9 runs (36 atoms, 112 k-points, spin-polarised): from 84 s (1 step) to 6.6 min (4 steps) on 16 vCPUs (Intel Xeon), summing to 35 min.", "r²SCAN+U+rVV10 single point, 3 runs (18 atoms, spin-polarised): from 11 s (256 k-points) to 23 s (216 k-points) on 16 vCPUs, summing to 53 s.", "r²SCAN+U+rVV10 single point with band energies, 3 runs (18 atoms, spin-polarised): from 26 s (216 k-points, bands at 62 k-points) to 49 s (256 k-points, bands at 86 k-points) on 16 vCPUs (Intel Xeon), summing to 1.9 min.", "Together these used 10 vCPU-hours."]}}